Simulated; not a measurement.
{"formula": "Fe6RhPt", "space_group": "P4/mmm", "property": "Bader charges", "method": {"name": "r²SCAN, with Bader's analysis of the density", "program": "our DFT code", "known_error": "In our tests on over 100 crystals, our DFT code's and VASP's mean charges of an element differed by 0.01 e in the median, and by about 0.3 e at most, in perchlorates, where our DFT code's match a calculation with all the electrons."}, "notes": ["Sites are numbered by element in the order of the structure's list, and are given only where an element's atoms differ by 0.05 e or more.", "A Bader charge is not an oxidation state: in a salt it's usually smaller, and in an alloy it also counts how the atoms share the space.", "Our own script averages the atoms' charges, and gives any maximum of the density on a bond between two like atoms of a non-metal or metalloid to those atoms.", "Electrons between the atoms, as in an electride, count as an atom's unless the density has a maximum there.", "The values leave out spin–orbit coupling.", "The remaining notes are on the crystal's structure and ground state.", "r²SCAN puts the magnetic metals Cr, Fe and Co too low in energy beside many of their compounds, so one that has been made can seem unstable, most of all where that element is among its competing phases.", "The magnetic orders were compared without spin–orbit coupling, which is strong on Rh, and can change which is lowest.", "r²SCAN can give a metal moments that are too large, or that the real one lacks, and can choose the wrong order."], "caution": "The crystal's structure or ground state is in some doubt; see the notes after the results.", "values": {"mean_charges_e": {"Fe": 0.33, "Rh": -0.85, "Pt": -1.15}, "charges_of_unlike_sites_e": {"Fe1": 0.15, "Fe2": 0.42}, "mean_basin_volumes_Å3": {"Fe": 11.2, "Rh": 16.5, "Pt": 18.6}}, "structure": {"cell": {"a": 5.888, "c": 2.957}, "sites": [["Fe", "2e", 0, 0.5, 0.5], ["Fe", "4j", 0.247, 0.247, 0], ["Rh", "1b", 0, 0, 0.5], ["Pt", "1d", 0.5, 0.5, 0.5]], "relaxed_in": "r²SCAN", "starting_structure": "a calculated one from the Alexandria database"}, "ground_state": {"method": "r²SCAN", "program": "our DFT code", "energy_above_hull_meV_per_atom": 26, "magnetic_order": "ferromagnetic"}, "notes_on_the_results": {"notes": ["The remaining notes are on the crystal's structure and ground state.", "Another structure of this formula, one built by analogy with a form of Mn₆RhPt, in space group P4/mmm too but with its atoms arranged differently, lies 7 meV per atom below the crystal."]}, "run_times": {"this_property": ["Our DFT code, r²SCAN single point with Bader charges (8 atoms, 792 k-points, spin-polarised): 82 s on 4 vCPUs (AMD EPYC)."]}}